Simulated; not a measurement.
{"formula": "Sr4Sn3O10", "space_group": "I4/mmm", "property": "Seebeck coefficient against doping and temperature", "of": {"carriers": "holes"}, "method": {"name": "Boltzmann equation at a constant relaxation time, on r²SCAN's bands with spin–orbit coupling", "program": "The DFT code and BoltzTraP2 26.3.1"}, "notes": ["BoltzTraP2 interpolated the bands from 50 k-points that symmetry leaves distinct, and misses further points near the edges by about 12 meV.", "Each mass is that of one parabolic band with as many holes and the same conductivity or Seebeck coefficient.", "The values without an axis are for grains of all orientations side by side.", "While one sign of carrier conducts, the coefficient depends on how the relaxation time changes with energy, and not on its length. The second set of values has scattering in proportion to the density of states, which in doped crystals missed measurements by more, nearly always falling short, and sometimes had the wrong sign.", "Doping only moves the Fermi level in the static crystal's bands, which is crude at 10²¹ per cm³. Phonon drag and polarons are left out, and whether the crystal can be so doped or so heated isn't calculated.", "The remaining notes are on the crystal's structure and ground state.", "The gap in r²SCAN is typically 20 to 30% too narrow, by our tests."], "caution": "Some of these results are doubtful; see the notes after them.", "structure": {"cell": {"a": 4.063, "c": 28.78}, "sites": [["Sr", "4e", 0, 0, 0.2963], ["Sr", "4e", 0, 0, 0.4304], ["Sn", "2a", 0, 0, 0], ["Sn", "4e", 0, 0, 0.1416], ["O", "4c", 0, 0.5, 0], ["O", "4e", 0, 0, 0.0706], ["O", "4e", 0, 0, 0.2126], ["O", "8g", 0, 0.5, 0.14]], "relaxed_in": "r²SCAN", "starting_structure": "a calculated one from the Open Quantum Materials Database"}, "values": {"seebeck_coefficient_microvolt_per_K": null}, "ground_state": {"method": "r²SCAN", "program": "dft", "energy_above_hull_meV_per_atom": 20, "magnetic_order": "none"}, "notes_on_the_results": {"notes": ["The interpolation misses further points near the edges by about 12 meV, which is more than our check allows. So the figures are only a guide, and aren't counted as this crystal's values.", "The bands have a gap of 2.68 eV, against a gap of 2.67 eV without spin–orbit coupling.", "Within 0.3 eV of their top, the valence bands have maxima at the zone-boundary point k = (0.5, 0.5, 0.5) (one valley), at the zone-boundary point k = (0.5, 0.5, 0.5) (one valley, 0.10 eV lower), at the zone-boundary point k = (0.5, 0.5, 0) (one valley, 0.15 eV lower), at the zone-boundary point k = (0.5, 0.5, 0) (2 valleys, 0.25 eV lower) and further off at other points. Here k is in the reciprocal axes of the conventional cell. Valleys with a barrier of under 15 meV between them count as one.", "The highest power factor is sought among the dopings of 10¹⁷ to 10²¹ per cm³ that give the coefficient the carriers' own sign, and leave the Fermi level within 0.5 eV of the gap. At 300, 600 and 900 K it is still rising at one of those limits."], "on_the_method": {"known_error": "In our only tests with gaps over 1 eV in r²SCAN, on three oxides and TiCoSb, whose gaps reach 2.2 eV, it fell short of all 14 measured coefficients, typically by a third."}}, "run_times": {"this_property": ["r²SCAN+SOC single point with band energies, 3 runs (17 atoms, 49 k-points): from 11 s (bands at 30 k-points) to 26 s (bands at 53 k-points) on 16 vCPUs (AMD EPYC), summing to 48 s.", "BoltzTraP2, band interpolation and Boltzmann transport (17 atoms, 16 bands, 50 irreducible k-points): 8 s on 4 vCPUs (AMD EPYC).", "BoltzTraP2, band interpolation and search for valleys (17 atoms, 16 bands, 50 irreducible k-points): 5 s on 4 vCPUs (AMD EPYC).", "Together these used 14 vCPU-minutes."]}}